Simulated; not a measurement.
{"material": "PtSn₂ on ZnO(0001)", "family": "contacts to zinc oxide and gallium oxide", "design": {"semiconductor": "ZnO", "face": "(0001)", "contact": "PtSn2"}, "name": "PtSn₂ on ZnO(0001)", "semiconductor": "ZnO", "semiconductor_face": "(0001)", "contact": "PtSn2", "contact_structure": "relaxed from COD 1539835", "contact_space_group": "Fm-3m", "spin": "none, so any magnetic order is left out", "terminating_element": null, "segregated_element": null, "method": "Periodic cells of alternating semiconductor and contact, each with two interfaces and its own orientation of the contact, which takes the strain. The learned potential PET-MAD chose each cell's endings and arrangement. Our DFT code then relaxed all but the semiconductor's middle in r²SCAN (PAW, 480 eV). A barrier joins r²SCAN's Fermi level to the bulk's HSE06 band edges through the electrostatic potential in that middle, with spin–orbit coupling in the valence edge. It is the named face's, and the interface energy is the mean of that face's and the opposite one's. The interface energy is against the bulk semiconductor and the strained contact, whose strain energy is the learned potential's, at the chemical potentials given, and against the pure element for any added atoms. A relaxation has settled once its forces are under 0.12 eV/Å and the next step promises under 0.03 eV, or once they are under 0.35 eV/Å and two steps have gained under 0.03 eV.", "check_against_measurements": {"summary": "This method failed its comparison with measurements on such contacts. Against published electron barriers of 28 contacts on ZnO and β-Ga₂O₃, it was 0.57 eV off (root mean square), and 0.28 eV too low on average. The difference between two contacts was 0.75 eV off, which is worse than the 0.25 eV of predicting none, as it makes barriers vary with the metal far more than measured ones do. Compounds and interface energies are unchecked. That comparison came before the search was made to favour stoichiometric faces, and a rerun of most of its cases was still worse than predicting none. The calculated gaps of ZnO and β-Ga₂O₃ are only 2.50 and 4.19 eV, against a measured 3.35 (as quoted in Allen's thesis, University of Canterbury, 2008) and 4.88 (as quoted by Mock et al., Physical Review B 96, 245205, 2017), so hole barriers are probably too low. So these values are this method's, and aren't known to be a real contact's.", "properties": {}}, "notes": ["a negative interface energy may mean that the two crystals gain by reacting, or may come from a free chemical potential's being put in the middle of its range. The barrier is that of the arrangements found, and another search could give a different one", "on this polar face the barrier is rough, as the potential's slope in the semiconductor's middle is followed in a straight line to the face", "every interface is clean and at 0 K; the search lets the outer 3 to 4 Å of each crystal mix, which for a reactive metal can take up most or all of the contact, as that may be only 11 Å thick", "the search is short and can miss the lowest arrangement, and the barriers have no image lowering or band bending", "the k-mesh is shifted to leave out the zone's centre, so states at a band's very edge aren't sampled; a negative barrier means that the Fermi level lies in the band, and its size is rough", "VASP supplied the band edges' small steps from the k-mesh to the true extrema, and the spin–orbit shift", "the search could add or remove outer atoms, so the element that meets the contact needn't be the one that usually ends this face"], "caution": "Some of these results are doubtful; see the notes after them.", "electron_barrier_eV": -0.27, "hole_barrier_eV": 2.77, "hse06_band_gap_eV": 2.5, "interface_energy_J_per_m2": -0.16, "values_are": "means over the cells", "cells_without_a_result": 0, "barrier_standard_error_eV": 0.27, "barrier_standard_error_is": "from the 0.27 eV by which such a contact's cells usually scatter", "chemical_potentials_against_the_elements_eV": {"Zn": -1.64, "O": -1.64, "Pt": -0.78, "Sn": -0.39}, "cells": [{"contact_face": "(111)", "contact_strains_percent": [-6.5, -6.5], "area_angstrom2": 63.6, "formula": "O70Pt12Sn25Zn62", "electron_barrier_eV": -0.27, "hole_barrier_eV": 2.77, "interface_energy_J_per_m2": -0.16, "rough_electron_barrier_at_the_opposite_face_eV": 0.87, "k_mesh": [4, 4, 1], "largest_force_eV_per_angstrom": 0.029, "relaxation_settled": true, "thickest_mixed_layer_angstrom": 0.0, "contact_atoms": 37, "contact_atoms_over_3.6_angstrom_from_the_semiconductors": 22, "structure_from_the_learned_potential": {"lattice_angstrom": [[-1.619, 8.415, 0.0], [-6.478, -5.61, 0.0], [-0.972, -3.814, 37.895]], "species": ["Sn", "Sn", "Sn", "Sn", "Pt", "Pt", "Pt", "Pt", "Sn", "Sn", "Sn", "Sn", "O", "O", "O", "O", "O", "O", "O", "Zn", "Zn", "Zn", "Zn", "Zn", "Zn", "O", "O", "O", "O", "O", "O", "O", "Zn", "Zn", "Zn", "Zn", "Zn", "Zn", "Zn", "O", "O", "O", "O", "O", "O", "O", "Zn", "Zn", "Zn", "Zn", "Zn", "Zn", "Zn", "O", "O", "O", "O", "O", "O", "O", "Zn", "Zn", "Zn", "Zn", "Zn", "Zn", "Zn", "O", "O", "O", "O", "O", "O", "O", "Zn", "Zn", "Zn", "Zn", "Zn", "Zn", "Zn", "O", "O", "O", "O", "O", "O", "O", "Zn", "Zn", "Zn", "Zn", "Zn", "Zn", "Zn", "O", "O", "O", "O", "O", "O", "O", "Zn", "Zn", "Zn", "Zn", "Zn", "Zn", "Zn", "O", "O", "O", "O", "O", "O", "O", "Zn", "Zn", "Zn", "Zn", "Zn", "Zn", "Zn", "O", "O", "O", "O", "O", "O", "O", "Zn", "Zn", "Zn", "Zn", "Zn", "Zn", "Zn", "O", "O", "O", "O", "O", "O", "O", "Sn", "Sn", "Sn", "Sn", "Sn", "Pt", "Pt", "Pt", "Pt", "Sn", "Sn", "Sn", "Sn", "Sn", "Sn", "Sn", "Sn", "Pt", "Pt", "Pt", "Pt", "Sn", "Sn", "Sn", "Sn"], "cartesian_positions_angstrom": [[-2.335, -2.357, -14.972], [-5.701, -5.134, -14.902], [-3.349, 1.924, -14.919], [-6.552, -0.806, -14.884], [-4.017, -0.519, -14.087], [-4.904, 3.806, -13.911], [-0.88, 2.394, -13.981], [-1.657, 6.62, -13.731], [-4.912, -2.727, -12.888], [-1.759, 0.152, -12.65], [-2.567, 4.244, -12.515], [-6.547, 1.819, -11.672], [-4.983, 2.73, -10.768], [-4.886, -2.759, -10.774], [-2.996, 0.03, -10.808], [-3.195, 5.428, -10.725], [-6.407, 0.046, -10.708], [-8.256, 2.872, -10.916], [-1.774, 3.003, -10.771], [-4.919, 4.583, -10.119], [-4.736, -0.803, -10.193], [-3.315, 1.894, -10.123], [-6.61, -3.663, -10.195], [-1.539, -1.127, -10.008], [-1.454, 4.782, -9.884], [-4.864, 4.682, -8.169], [-4.826, -0.933, -8.222], [-1.616, -0.966, -8.103], [-3.244, 1.87, -8.166], [-6.512, -3.723, -8.236], [-1.595, 4.676, -7.992], [-6.495, 1.875, -8.057], [-8.056, 2.81, -7.538], [-1.633, 2.772, -7.477], [-6.411, 0.063, -7.498], [-4.911, 2.784, -7.544], [-4.884, -2.797, -7.559], [-3.239, 0.003, -7.507], [-3.265, 5.579, -7.443], [-4.863, -2.804, -5.581], [-6.46, -0.01, -5.511], [-3.239, 0.0, -5.545], [-4.849, 2.814, -5.542], [-0.01, 0.018, -5.541], [-1.622, 2.796, -5.52], [-3.247, 5.612, -5.493], [-6.471, -3.737, -4.902], [-1.607, 4.675, -4.908], [-4.85, -0.946, -4.902], [-6.479, 1.876, -4.926], [-1.612, -0.922, -4.903], [-3.252, 1.871, -4.902], [-4.876, 4.668, -4.904], [-6.478, -3.74, -2.929], [-1.619, 4.675, -2.929], [-4.858, -0.935, -2.929], [-6.478, 1.87, -2.929], [-1.619, -0.935, -2.929], [-3.239, 1.87, -2.929], [-4.858, 4.675, -2.929], [-4.858, -2.805, -2.296], [-6.478, 0.0, -2.296], [-3.239, 0.0, -2.296], [-4.858, 2.805, -2.296], [0.0, 0.0, -2.296], [-1.619, 2.805, -2.296], [-3.239, 5.61, -2.296], [-4.858, -2.805, -0.316], [-6.478, 0.0, -0.316], [-3.239, 0.0, -0.316], [-4.858, 2.805, -0.316], [0.0, 0.0, -0.316], [-1.619, 2.805, -0.316], [-3.239, 5.61, -0.316], [-6.478, -3.74, 0.316], [-1.619, 4.675, 0.316], [-4.858, -0.935, 0.316], [-6.478, 1.87, 0.316], [-1.619, -0.935, 0.316], [-3.239, 1.87, 0.316], [-4.858, 4.675, 0.316], [-6.478, -3.74, 2.296], [-1.619, 4.675, 2.296], [-4.858, -0.935, 2.296], [-6.478, 1.87, 2.296], [-1.619, -0.935, 2.296], [-3.239, 1.87, 2.296], [-4.858, 4.675, 2.296], [-4.858, -2.805, 2.929], [-6.478, 0.0, 2.929], [-3.239, 0.0, 2.929], [-4.858, 2.805, 2.929], [0.0, 0.0, 2.929], [-1.619, 2.805, 2.929], [-3.239, 5.61, 2.929], [-4.861, -2.806, 4.914], [-6.48, -0.002, 4.913], [-3.237, 0.002, 4.914], [-4.858, 2.803, 4.918], [-0.001, -0.001, 4.913], [-1.62, 2.802, 4.913], [-3.238, 5.612, 4.917], [-6.48, -3.744, 5.526], [-1.62, 4.669, 5.523], [-4.857, -0.935, 5.516], [-6.482, 1.866, 5.523], [-1.62, -0.932, 5.53], [-3.237, 1.869, 5.532], [-4.859, 4.675, 5.521], [-1.62, 4.66, 7.514], [-6.477, -3.75, 7.515], [-6.487, 1.857, 7.515], [-4.852, -0.932, 7.505], [-4.86, 4.68, 7.514], [-1.622, -0.924, 7.523], [-3.233, 1.873, 7.526], [-4.869, 2.802, 8.091], [-4.868, -2.8, 8.105], [-6.478, -0.016, 8.111], [-3.232, 5.613, 8.098], [-3.246, 0.002, 8.126], [-1.607, 2.796, 8.139], [-8.094, 2.802, 8.138], [-4.885, 2.808, 10.086], [-6.472, -0.05, 10.103], [-4.879, -2.783, 10.096], [-3.225, 5.627, 10.092], [-8.086, 2.79, 10.135], [-1.588, 2.785, 10.145], [-3.267, 0.02, 10.133], [-3.248, 1.906, 10.677], [-4.876, 4.686, 10.633], [-1.639, -0.936, 10.695], [-4.859, -0.946, 10.727], [-6.458, 1.824, 10.692], [-1.629, 4.672, 10.714], [-6.453, -3.756, 10.763], [-4.784, 4.862, 12.574], [-3.402, 2.07, 12.667], [-1.702, -0.445, 12.64], [-6.708, 1.453, 12.633], [-5.987, -3.969, 12.711], [-1.713, 4.603, 12.706], [-4.803, -0.93, 12.821], [-8.028, 2.676, 13.576], [-3.276, 0.316, 13.679], [-3.357, 3.872, 13.635], [-4.634, -2.912, 13.872], [-6.695, -0.212, 13.857], [-6.41, -1.99, 15.808], [-4.328, 4.722, 15.884], [-7.637, 1.86, 16.002], [-3.34, 0.483, 16.244], [-0.887, 1.274, 16.457], [-4.129, -1.834, 17.119], [-1.893, 5.094, 16.908], [-5.134, 2.336, 16.565], [-4.296, 4.54, 18.8], [-7.505, 1.945, 18.769], [-3.35, 0.544, 18.905], [-6.665, -2.424, 18.804], [-5.073, 2.288, 20.054], [-1.831, 5.134, 19.799], [-4.218, -1.892, 19.941], [-0.974, 0.916, 20.117], [-1.8, -1.463, 21.075], [-5.019, -4.212, 21.084], [-2.592, 2.852, 21.048], [-5.918, -0.073, 20.998]]}, "structure_relaxed_in_r2scan": {"lattice_angstrom": [[-1.619, 8.415, 0.0], [-6.478, -5.61, 0.0], [-1.018, -3.855, 37.92]], "species": ["Sn", "Sn", "Sn", "Sn", "Pt", "Pt", "Pt", "Pt", "Sn", "Sn", "Sn", "Sn", "O", "O", "O", "O", "O", "O", "O", "Zn", "Zn", "Zn", "Zn", "Zn", "Zn", "O", "O", "O", "O", "O", "O", "O", "Zn", "Zn", "Zn", "Zn", "Zn", "Zn", "Zn", "O", "O", "O", "O", "O", "O", "O", "Zn", "Zn", "Zn", "Zn", "Zn", "Zn", "Zn", "O", "O", "O", "O", "O", "O", "O", "Zn", "Zn", "Zn", "Zn", "Zn", "Zn", "Zn", "O", "O", "O", "O", "O", "O", "O", "Zn", "Zn", "Zn", "Zn", "Zn", "Zn", "Zn", "O", "O", "O", "O", "O", "O", "O", "Zn", "Zn", "Zn", "Zn", "Zn", "Zn", "Zn", "O", "O", "O", "O", "O", "O", "O", "Zn", "Zn", "Zn", "Zn", "Zn", "Zn", "Zn", "O", "O", "O", "O", "O", "O", "O", "Zn", "Zn", "Zn", "Zn", "Zn", "Zn", "Zn", "O", "O", "O", "O", "O", "O", "O", "Zn", "Zn", "Zn", "Zn", "Zn", "Zn", "Zn", "O", "O", "O", "O", "O", "O", "O", "Sn", "Sn", "Sn", "Sn", "Sn", "Pt", "Pt", "Pt", "Pt", "Sn", "Sn", "Sn", "Sn", "Sn", "Sn", "Sn", "Sn", "Pt", "Pt", "Pt", "Pt", "Sn", "Sn", "Sn", "Sn"], "cartesian_positions_angstrom": [[-2.321, -2.286, -15.004], [-5.69, -5.109, -14.892], [-3.351, 1.938, -14.904], [-6.55, -0.811, -14.849], [-4.031, -0.514, -14.099], [-4.884, 3.875, -13.978], [-0.889, 2.378, -13.98], [-1.634, 6.628, -13.756], [-4.897, -2.714, -12.855], [-1.761, 0.132, -12.665], [-2.585, 4.292, -12.495], [-6.57, 1.787, -11.656], [-4.999, 2.704, -10.768], [-4.885, -2.762, -10.752], [-2.985, 0.022, -10.792], [-3.21, 5.423, -10.709], [-6.419, 0.04, -10.658], [-8.231, 2.852, -10.871], [-1.777, 3.012, -10.769], [-4.935, 4.551, -10.116], [-4.729, -0.802, -10.187], [-3.318, 1.89, -10.139], [-6.622, -3.668, -10.204], [-1.537, -1.124, -10.002], [-1.468, 4.767, -9.864], [-4.868, 4.673, -8.164], [-4.824, -0.936, -8.211], [-1.615, -0.971, -8.094], [-3.246, 1.867, -8.172], [-6.517, -3.723, -8.237], [-1.598, 4.675, -7.971], [-6.496, 1.874, -8.023], [-8.062, 2.815, -7.541], [-1.638, 2.768, -7.481], [-6.408, 0.056, -7.498], [-4.903, 2.779, -7.541], [-4.887, -2.802, -7.566], [-3.235, 0.005, -7.513], [-3.271, 5.577, -7.442], [-4.864, -2.807, -5.58], [-6.459, -0.013, -5.5], [-3.239, -0.002, -5.542], [-4.847, 2.812, -5.532], [-0.012, 0.018, -5.533], [-1.623, 2.792, -5.517], [-3.25, 5.608, -5.486], [-6.471, -3.738, -4.906], [-1.608, 4.673, -4.914], [-4.848, -0.949, -4.907], [-6.481, 1.875, -4.936], [-1.612, -0.923, -4.909], [-3.251, 1.867, -4.905], [-4.878, 4.667, -4.908], [-6.478, -3.74, -2.929], [-1.619, 4.675, -2.929], [-4.858, -0.935, -2.929], [-6.478, 1.87, -2.929], [-1.619, -0.935, -2.929], [-3.239, 1.87, -2.929], [-4.858, 4.675, -2.929], [-4.858, -2.805, -2.296], [-6.478, 0.0, -2.296], [-3.239, 0.0, -2.296], [-4.858, 2.805, -2.296], [0.0, 0.0, -2.296], [-1.619, 2.805, -2.296], [-3.239, 5.61, -2.296], [-4.858, -2.805, -0.316], [-6.478, 0.0, -0.316], [-3.239, 0.0, -0.316], [-4.858, 2.805, -0.316], [0.0, 0.0, -0.316], [-1.619, 2.805, -0.316], [-3.239, 5.61, -0.316], [-6.478, -3.74, 0.316], [-1.619, 4.675, 0.316], [-4.858, -0.935, 0.316], [-6.478, 1.87, 0.316], [-1.619, -0.935, 0.316], [-3.239, 1.87, 0.316], [-4.858, 4.675, 0.316], [-6.478, -3.74, 2.296], [-1.619, 4.675, 2.296], [-4.858, -0.935, 2.296], [-6.478, 1.87, 2.296], [-1.619, -0.935, 2.296], [-3.239, 1.87, 2.296], [-4.858, 4.675, 2.296], [-4.858, -2.805, 2.929], [-6.478, 0.0, 2.929], [-3.239, 0.0, 2.929], [-4.858, 2.805, 2.929], [0.0, 0.0, 2.929], [-1.619, 2.805, 2.929], [-3.239, 5.61, 2.929], [-4.859, -2.81, 4.91], [-6.479, -0.006, 4.909], [-3.235, 0.001, 4.912], [-4.856, 2.801, 4.916], [-0.0, -0.004, 4.912], [-1.618, 2.799, 4.91], [-3.237, 5.61, 4.914], [-6.478, -3.745, 5.53], [-1.619, 4.667, 5.526], [-4.855, -0.937, 5.517], [-6.479, 1.864, 5.524], [-1.619, -0.934, 5.535], [-3.234, 1.868, 5.537], [-4.857, 4.674, 5.526], [-1.619, 4.656, 7.51], [-6.475, -3.751, 7.513], [-6.483, 1.85, 7.508], [-4.851, -0.937, 7.497], [-4.858, 4.678, 7.512], [-1.624, -0.93, 7.522], [-3.229, 1.873, 7.525], [-4.868, 2.801, 8.103], [-4.864, -2.8, 8.121], [-6.475, -0.023, 8.123], [-3.229, 5.607, 8.118], [-3.249, 0.001, 8.136], [-1.603, 2.796, 8.155], [-8.09, 2.797, 8.143], [-4.885, 2.806, 10.085], [-6.464, -0.066, 10.101], [-4.874, -2.788, 10.101], [-3.218, 5.616, 10.102], [-8.079, 2.777, 10.125], [-1.579, 2.786, 10.149], [-3.272, 0.019, 10.131], [-3.242, 1.908, 10.695], [-4.876, 4.684, 10.671], [-1.64, -0.94, 10.696], [-4.856, -0.955, 10.771], [-6.448, 1.81, 10.712], [-1.614, 4.675, 10.766], [-6.45, -3.768, 10.776], [-4.783, 4.855, 12.6], [-3.409, 2.073, 12.667], [-1.709, -0.442, 12.624], [-6.721, 1.42, 12.626], [-5.982, -4.025, 12.701], [-1.704, 4.59, 12.744], [-4.78, -0.952, 12.828], [-8.038, 2.627, 13.578], [-3.287, 0.31, 13.678], [-3.357, 3.868, 13.673], [-4.668, -2.962, 13.91], [-6.693, -0.222, 13.944], [-6.431, -2.058, 15.843], [-4.318, 4.71, 15.941], [-7.646, 1.804, 15.961], [-3.322, 0.593, 16.229], [-0.834, 1.192, 16.604], [-4.098, -1.741, 17.052], [-1.879, 5.096, 16.946], [-5.192, 2.339, 16.566], [-4.314, 4.577, 18.798], [-7.5, 1.958, 18.779], [-3.396, 0.59, 18.903], [-6.652, -2.354, 18.778], [-5.084, 2.36, 20.06], [-1.844, 5.182, 19.836], [-4.228, -1.834, 19.879], [-0.988, 0.982, 20.029], [-1.837, -1.377, 21.079], [-5.065, -4.109, 21.092], [-2.569, 2.89, 21.081], [-5.906, -0.016, 21.019]]}}], "notes_on_the_results": {"known_limit": "This design's search didn't favour stoichiometric faces.", "notes": ["in cell 1 the two interfaces together hold much more O than the semiconductor's formula gives, as the search could add and remove atoms; a real contact with less O to draw on could have another barrier", "the chemical potentials given are in the middle of the range that the two crystals allow; the search could add or remove atoms at those, as if from a reservoir, and the interface energy includes what that gained; had the two crystals been their only source, with pure elements left over, the same cells would give about 1.5 J/m², or less if those elements reacted in turn", "at electron barriers under 0.37 eV the Fermi level is inside r²SCAN's own conduction band, whose electrons may hold the barrier up"]}, "run_times": ["structure search with the learned potential PET-MAD (169 atoms): 712 s on 16 vCPUs (AMD EPYC).", "r²SCAN relaxation in our DFT code (169 atoms): 264 s on 16 vCPUs (AMD EPYC).", "r²SCAN single point in our DFT code (169 atoms): 1,307 s on 16 vCPUs (AMD EPYC)."]}